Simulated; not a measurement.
{"formula": "La3Ag2In", "space_group": "P4/mmm", "property": "magnetic ground state among collinear orders", "method": {"name": "r²SCAN", "program": "dft", "known_error": "On metals with no moment on V to Ni or in an f shell in our tests, it told rightly whether a magnet has a net moment or is an antiferromagnet in 4 of 7, gave moments to 7 of 18 that have no magnetic order, and made weak magnets' moments several times too large. Its competing phases and elements may have used any of our builds. Put on one zero, their energies agreed within 0.13 meV per atom in nine of ten, but about one magnetic run in fifty ended in another state."}, "values": {"magnetic_order": "none", "kind_of_order_is_decided_in_this_method": true, "net_moment_μB_per_formula_unit": 0.0}, "structure": {"cell": {"a": 3.828, "c": 11.806}, "sites": [["La", "1a", 0, 0, 0], ["La", "2g", 0, 0, 0.3235], ["Ag", "2h", 0.5, 0.5, 0.1596], ["In", "1d", 0.5, 0.5, 0.5]], "relaxed_in": "r²SCAN", "starting_structure": "a calculated one from the Alexandria database"}, "ground_state": {"method": "r²SCAN", "program": "dft", "energy_above_hull_meV_per_atom": 17}, "notes_on_the_results": {"notes": ["No lower state came from starting with parallel or opposed spins. The relaxation ended with a net 0.10 μB in its cell of 6 atoms, which counts as only a trace, so the final run had no spin."]}}